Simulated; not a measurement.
{"formula": "Ni2Al2Se5", "space_group": "P-3m1", "property": "electric field gradients and quadrupole couplings", "method": {"name": "r²SCAN+rVV10", "program": "our DFT code", "known_error": "In our tests on 74 crystals, none a known magnet or with a U, 83 quadrupole couplings lay typically 10% from the measured ones, but small ones can be far off, and in four salts with nearly degenerate d orbitals Fe's Mössbauer splittings were mostly 1.6 to 3 times too large."}, "notes": ["The gradients are for atoms at rest. Vzz is the tensor's principal value of largest size. A coupling is the size of eQVzz/h, for the isotope's tabulated quadrupole moment Q (Stone, IAEA, INDC(NDS)-0833, 2021). A site's number counts its element's sites in the structure's order.", "The gradient at Ni is less sure than the known error says. In our repeats of gradients over 0.3 × 10²¹ V/m² that passed our other checks, our DFT code's and VASP's sizes differed by over a quarter at 17 of 48 sites of Ni and 12 of 44 of Ir, against 4% of all others.", "The gradients are those of the magnetic state, whose order, uneven filling of the orbitals or slight distortion can give a site a gradient or an asymmetry that the structure's symmetry forbids. Where it makes a site's atoms differ, the largest is given. An NQR line leaves out the hyperfine field of that order, which would split it.", "The remaining notes are on the crystal's structure and ground state.", "r²SCAN's large moments can open a gap in a chalcogenide or pnictide of Fe, Co or Ni that is really a metal, as FeSe is, though a real gap may also be over twice as wide.", "r²SCAN+rVV10 can choose the wrong magnetic order, or give one to a crystal that really has none."], "values": {"sites": {"Ni": {"Vzz_1e21_V_per_m2": 1.46, "asymmetry": 0.0, "isotope": "61Ni", "quadrupole_coupling_size_MHz": 5.7, "highest_NQR_line_MHz": 2.85}, "Al": {"Vzz_1e21_V_per_m2": -2.32, "asymmetry": 0.0, "Vzz_axis": "along c (towards a neighbouring Se)", "isotope": "27Al", "quadrupole_coupling_size_MHz": 8.24, "highest_NQR_line_MHz": 2.47}, "Se1": {"Vzz_1e21_V_per_m2": -4.3, "asymmetry": 0.0}, "Se2": {"Vzz_1e21_V_per_m2": -9.14, "asymmetry": 0.0}, "Se3": {"Vzz_1e21_V_per_m2": 14.9, "asymmetry": 0.0}}}, "structure": {"cell": {"a": 3.743, "c": 15.539}, "sites": [["Ni", "2d", "1/3", "2/3", 0.0943], ["Al", "2d", "1/3", "2/3", 0.6805], ["Se", "1a", 0, 0, 0], ["Se", "2d", "1/3", "2/3", 0.3914], ["Se", "2d", "1/3", "2/3", 0.8292]], "relaxed_in": "r²SCAN+rVV10", "starting_structure": "a calculated one from the Alexandria database"}, "ground_state": {"method": "r²SCAN+rVV10", "program": "our DFT code", "energy_above_hull_meV_per_atom": 23, "magnetic_order": "antiferromagnetic"}, "notes_on_the_results": {"notes": ["By Löwdin's projections, Al's p orbital along the axis of Vzz holds 0.60 electrons, and the two across it 0.53 each on average. These counts move charge from anions to cations, so they compare only between sites with like neighbours, and to about 0.03 electron. In our tests an imbalance of under 0.2 electron followed the gradient poorly."]}, "run_times": {"this_property": ["Our DFT code, r²SCAN+rVV10 single point with electric field gradients (9 atoms, 300 k-points, spin-polarised): 25 s on 16 vCPUs (AMD EPYC).", "Our DFT code, r²SCAN+rVV10 single point (9 atoms, 300 k-points, spin-polarised): 26 s on 16 vCPUs (AMD EPYC).", "Together these used 14 vCPU-minutes."]}}